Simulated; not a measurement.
{"formula": "MoAlSi", "space_group": "P3_212", "property": "electric field gradients and quadrupole couplings", "method": {"name": "r²SCAN", "program": "dft", "known_error": "In our tests on 74 crystals, 83 quadrupole couplings of various elements lay typically 10% from the measured ones, and within 25% four times in five, though small ones can be far off."}, "notes": ["The gradients are for atoms at rest. Vzz is the tensor's principal value of largest size. A coupling is the size of eQVzz/h, for the isotope's tabulated quadrupole moment Q (Stone, IAEA, INDC(NDS)-0833, 2021)."], "caution": "Some of these results are doubtful; see the notes after them.", "structure": {"cell": {"a": 4.729, "c": 6.582}, "sites": [["Mo", "3a", 0.161, 0.839, "2/3"], ["Al", "3a", 0.5002, 0.4998, "2/3"], ["Si", "3a", 0.8282, 0.1718, "2/3"]], "relaxed_in": "r²SCAN", "starting_structure": "a calculated one from the Materials Project"}, "values": {"sites": {"Mo": {"Vzz_1e21_V_per_m2": -5.22, "asymmetry": 0.12, "isotope": "95Mo", "quadrupole_coupling_size_MHz": 2.78, "highest_NQR_line_MHz": 0.831}, "Al": {"Vzz_1e21_V_per_m2": -2.19, "asymmetry": 0.08, "Vzz_axis": "at 72° to its shortest bond (to Si)", "isotope": "27Al", "quadrupole_coupling_size_MHz": 7.76, "highest_NQR_line_MHz": 2.33}, "Si": {"Vzz_1e21_V_per_m2": -1.97, "asymmetry": 0.01}}}, "ground_state": {"method": "r²SCAN", "program": "dft", "energy_above_hull_meV_per_atom": 17, "magnetic_order": "none"}, "notes_on_the_results": {"notes": ["Among the atoms of Al, Vzz lies along 3 different directions.", "By Löwdin's projections, Al's p orbital along the axis of Vzz holds 0.80 electrons, and the two across it 0.69 each on average. These counts move charge from anions to cations, so they compare only between sites with like neighbours, and to about 0.03 electron. In our tests an imbalance of under 0.2 electron followed the gradient poorly.", "At Mo and Si, a coarser mesh of k-points may change the gradient by up to a quarter, or by 0.04 × 10²¹ V/m² where it is small."]}, "run_times": {"this_property": ["r²SCAN single point with electric field gradients, 2 runs (9 atoms): 8 s (1,536 k-points) and 13 s (3,000 k-points) on 16 vCPUs (AMD EPYC).", "r²SCAN single point (9 atoms, 648 k-points): 19 s on 4 vCPUs (AMD EPYC).", "Together these used 6.9 vCPU-minutes."]}}